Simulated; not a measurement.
{"formula": "Sr5Mo2N7", "space_group": "P-1", "property": "point defect", "of": {"defect": "N vacancy", "site": ["N", "2i", 0.4672, 0.3465, 0.4223]}, "method": {"name": "DD-RSH-CAM supercell at one k-point, with the atoms held where r²SCAN left them after a search in PBEsol, and corrected for its size", "program": "VASP 6.6.1, with our DFT code for the band gap and the permittivities, and pydefect 0.10.1 for the correction", "known_error": "Seven anion vacancies' levels were 0.2 eV from measured ones on average."}, "notes": ["The remaining notes are on the crystal's structure and ground state.", "The gap in r²SCAN is typically 20 to 30% too narrow, by our tests."], "caution": "Some of these results are doubtful; see the notes after them.", "structure": {"cell": {"a": 6.453, "b": 9.26, "c": 9.316, "alpha": 64.71, "beta": 83.38, "gamma": 89.38}, "sites": [["Sr", "2i", 0.0959, 0.2087, 0.4241], ["Sr", "2i", 0.2057, 0.4158, 0.6483], ["Sr", "2i", 0.237, 0.0115, 0.0595], ["Sr", "2i", 0.3473, 0.5904, 0.1746], ["Sr", "2i", 0.3972, 0.845, 0.7383], ["Mo", "2i", 0.0783, 0.3563, 0.0252], ["Mo", "2i", 0.3802, 0.785, 0.4134], ["N", "2i", 0.0318, 0.5518, 0.8234], ["N", "2i", 0.0892, 0.8082, 0.9645], ["N", "2i", 0.15, 0.6729, 0.3989], ["N", "2i", 0.2694, 0.9491, 0.4584], ["N", "2i", 0.3476, 0.2991, 0.0514], ["N", "2i", 0.451, 0.1359, 0.783], ["N", "2i", 0.4672, 0.3465, 0.4223]], "relaxed_in": "r²SCAN", "starting_structure": "a measured one from the Crystallography Open Database"}, "values": {"host_band_gap_eV": 2.66, "stable_charges": [1, 0], "further_charges_may_be_stable": true, "transition_levels": [{"charges": "+1/0", "above_valence_band_eV": 2.1, "below_conduction_band_eV": 0.56}]}, "ground_state": {"method": "r²SCAN", "program": "our DFT code", "energy_above_hull_meV_per_atom": 0, "magnetic_order": "none"}, "notes_on_the_results": {"notes": ["Charges from +3 to −1 were calculated, in a supercell of 56 atoms whose images lie 9.9 Å apart. There, at one mean-value k-point, away from Γ, VASP relaxed nine defect structures with PBEsol, and then, with r²SCAN, the best at each charge that the defect held. A relaxation stops, often at its first step in the second functional, once it is predicted to gain under 4 meV more in the first or 8 meV in the second, and that gain is counted. One that runs out of steps may have up to 50 meV left. The size correction (after Kumagai and Oba) uses a static permittivity of 12.0 to 18.0 by axis. Of three sites it is on the one that is lowest at a charge of +1, by 0.40 and 0.56 eV in PBEsol. Its other charges were started only there, and on another site its levels may differ. Of the seven sites that N has, only three were calculated.", "VASP then ran DD-RSH-CAM on two of the defect's structures and on the perfect cell, with the atoms held. Those are the states that were stable in r²SCAN or might become so, and the hybrid hasn't tested any other charge. The valence-band top is the perfect cell's highest level, moved by r²SCAN's step from its k-point to the true top, and the gap of 2.7 eV is DD-RSH-CAM's by our DFT code. DD-RSH-CAM's share of exact exchange falls from 100% at short range to 19% at long range, which is the inverse of the crystal's electronic permittivity, and is half way between at 0.4 Å. Where a band edge is made of d levels whose shell isn't full, DD-RSH-CAM's gap can be far too wide: by 1 to 3 eV in the monoxides from MnO to NiO (Liu et al., 2020, J. Phys.: Condens. Matter 32, 015502). In our tests it is 0.7 eV too wide in TiO₂, whose shell is empty, and in LiCoO₂, whose cobalt has no moment, it is 6.5 eV where HSE06 gives 4.2.", "As the Fermi level rises through the gap, the defect's charge seems to go from +1 to 0. (+1/0) lies 2.10 eV above the valence-band top and 0.56 eV below the conduction-band bottom. No negative state was found to be stable in the gap (but no starting structure put a second electron into the first one's distortion).", "Counting from the valence-band top, the study from r²SCAN's energies, in HSE06's gap of 2.1 eV, has (+1/0) at 1.50 eV. That puts (+1/0) 0.59 eV below HSE06's conduction-band bottom. That study's energy at a charge of 0 isn't plain r²SCAN's, whose self-interaction tends to spread a carrier. The trapped electron's energy is taken from its orbital, as calculated in the same structure without that carrier.", "At a charge of +1, its nearest Mo (at first 1.88 Å away) moves about 0.1 Å outwards. At a charge of 0, with one unpaired electron and 72% of the atoms' spin on one Mo, its nearest Mo (at first 1.88 Å away) moves about 0.1 Å outwards.", "At a charge of +1, DD-RSH-CAM leaves a force of 1.1 eV/Å, net of any in the perfect cell, on an atom, so that state might gain up to some tenths of an eV by relaxing. With self-interaction taken out, the study in r²SCAN traps an electron 0.59 eV from the conduction-band bottom, at a charge of 0. Methods can differ by half an eV or more on such a carrier, even on one structure.", "The study in r²SCAN has these doubts, which the hybrid hasn't tested. A separate search, for the crystal's doping limits, found this defect lower, with a formation energy at the valence-band top of 3.00 eV at a charge of −1 and 5.43 eV at −2, though perhaps on another site. So a stable charge or a level may be missing or wrong here."]}, "run_times": {"this_property": ["Our DFT code, r²SCAN DFPT permittivity and Born charges with their ground state (28 atoms, 48 k-points, further k-points of its own for the field's response): 58 s on 16 vCPUs (AMD EPYC).", "Our DFT code, RPA@r²SCAN dielectric matrix at one q-point with its ground state (28 atoms, 2 k-points, 2,084 empty bands, 150 eV screening cutoff): 2.2 min on 16 vCPUs (AMD EPYC).", "Our DFT code, DD-RSH-CAM single point (28 atoms, 36 k-points): 6.2 min on 32 vCPUs (AMD EPYC).", "Our DFT code, DD-RSH-CAM's screened stand-in single point with band energies (28 atoms, 36 k-points, bands at 2 k-points): 5.0 min on 32 vCPUs (AMD EPYC).", "Our DFT code, r²SCAN single point (28 atoms, 24 k-points): 8 s on 16 vCPUs (AMD EPYC).", "Our DFT code, HSE06 single point with band energies (28 atoms, 36 k-points, bands at 2 k-points): 4.9 min on 32 vCPUs (AMD EPYC).", "Our DFT code, r²SCAN single point with band energies (28 atoms, 48 k-points, bands at 4 k-points): 15 s on 16 vCPUs (AMD EPYC).", "Our DFT code, r²SCAN DFPT Γ-point phonons, permittivity and Born charges with their ground state (28 atoms, 48 k-points, further k-points of its own for the field's response): 3.7 min on 16 vCPUs (AMD EPYC).", "pydefect, finite-size charge corrections, 19 runs: 2 to 5 s each on 4 vCPUs (AMD EPYC), summing to 48 s.", "Its runs, timed or not, include those on the perfect crystal, and the semilocal search for the defect's structures."]}}